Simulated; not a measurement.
{"series": "The coherent twin boundary on (1 1 1) in diamond-cubic Si, by normal strain", "what_changes": "the normal strain", "about": "These values are gathered from the members' own records, and the series may have further members that aren't given here. A pair of members is compared in the methods that have both. The methods disagree on it if two put it in opposite orders, each by more than any stated margin, and it's otherwise too close to tell if one is within that margin. Signs are counted likewise. A percentage is null where the mean size is within the margin. Agreement between methods doesn't show that they're right.", "quantities": [{"quantity": "the fault's energy, in mJ/m²", "methods_and_checks": [{"for": ["−3% of normal strain", "+3% of normal strain"], "about": "r²SCAN relaxed a member in our DFT code, with plane waves and PAW, and any other functional is a single point on that structure, scaled to its own volume but for HSE06 and TASK. The strain lies along the normal, with the plane's lattice held. Every functional's energy is at r²SCAN's constant normal stress, and counts the work done against that, which is most of the strain's effect, so their agreement on it says little. Against measured intrinsic, I2 and single Shockley faults in 20 semiconductors, the median error was 10% (6 mJ/m²) in r²SCAN, 11% in HSE06, 18% in PBEsol and 29% in LDA. r²SCAN missed by a factor of 1.7 to 4.6 in ZnO, where it was low, and in GaN, InN, BeO, ZnS and ZnSe, where it was high. Other stackings' energies weren't checked. The effect of strain or of carriers hasn't been checked against measurements."}, {"for": ["none"], "about": "r²SCAN relaxed a member in our DFT code, with plane waves and PAW, and any other functional is a single point on that structure, scaled to its own volume but for HSE06 and TASK. Against measured intrinsic, I2 and single Shockley faults in 20 semiconductors, the median error was 10% (6 mJ/m²) in r²SCAN, 11% in HSE06, 18% in PBEsol and 29% in LDA. r²SCAN missed by a factor of 1.7 to 4.6 in ZnO, where it was low, and in GaN, InN, BeO, ZnS and ZnSe, where it was high. Other stackings' energies weren't checked."}], "members": [{"member": "−3% of normal strain", "r2SCAN": 32.8, "HSE06": 31.6, "PBEsol": 17.8, "LDA": 18.4}, {"member": "none", "r2SCAN": 18.8, "HSE06": 19.0, "PBEsol": 6.8, "LDA": 7.0}, {"member": "+3% of normal strain", "r2SCAN": 10.0, "HSE06": 11.2, "PBEsol": 0.9, "LDA": 0.7, "r2SCAN in VASP": 10.6}], "agreement": {"margin": 2.0, "all methods": {"on_each_member's_sign": {"agree": 2, "disagree": 0, "too_close_to_tell": 1}, "on_each_pair's_order": {"agree": 3, "disagree": 0}}, "HSE06 against r2SCAN": {"on_each_member's_sign": {"agree": 3, "disagree": 0}, "on_each_pair's_order": {"agree": 3, "disagree": 0}, "mean_difference": 0.0667, "mean_absolute_difference_as_percent_of_the_mean_size": 4.2, "mean_absolute_difference_in_changes_between_members_as_percent_of_their_mean_size": 10.5}, "PBEsol against r2SCAN": {"on_each_member's_sign": {"agree": 2, "disagree": 0, "too_close_to_tell": 1}, "on_each_pair's_order": {"agree": 3, "disagree": 0}, "mean_difference": -12.0, "mean_absolute_difference_as_percent_of_the_mean_size": 58.6, "mean_absolute_difference_in_changes_between_members_as_percent_of_their_mean_size": 25.9}, "LDA against r2SCAN": {"on_each_member's_sign": {"agree": 2, "disagree": 0, "too_close_to_tell": 1}, "on_each_pair's_order": {"agree": 3, "disagree": 0}, "mean_difference": -11.8, "mean_absolute_difference_as_percent_of_the_mean_size": 57.6, "mean_absolute_difference_in_changes_between_members_as_percent_of_their_mean_size": 22.4}}}, {"quantity": "the narrowing of the gap in the repeated cell, in eV", "methods_and_checks": [{"for": ["−3% of normal strain", "+3% of normal strain"], "about": "Repeating the fault confines an edge that it doesn't bind, which lessens a narrowing or makes it negative. A lone fault has no such part. r²SCAN relaxed a member in our DFT code, with plane waves and PAW, and any other functional is a single point on that structure, scaled to its own volume but for HSE06 and TASK. Against 12 measured falls of an exciton's energy at stacking faults, HSE06's narrowing had a median error of 23% (0.03 eV). It was within 15% for six of seven faults in 4H-SiC and 78% too large for the (4,1) fault, and 31 to 52% too small in GaN, ZnO and GaAs. Other boundaries' levels weren't checked. Cells half as long again moved five narrowings by 0.02 eV (14%) on average, and more than doubled 3C-SiC's, which is polar. The effect of strain or of carriers hasn't been checked against measurements."}, {"for": ["none"], "about": "Repeating the fault confines an edge that it doesn't bind, which lessens a narrowing or makes it negative. A lone fault has no such part. r²SCAN relaxed a member in our DFT code, with plane waves and PAW, and any other functional is a single point on that structure, scaled to its own volume but for HSE06 and TASK. Against 12 measured falls of an exciton's energy at stacking faults, HSE06's narrowing had a median error of 23% (0.03 eV). It was within 15% for six of seven faults in 4H-SiC and 78% too large for the (4,1) fault, and 31 to 52% too small in GaN, ZnO and GaAs. Other boundaries' levels weren't checked. Cells half as long again moved five narrowings by 0.02 eV (14%) on average, and more than doubled 3C-SiC's, which is polar."}], "members": [{"member": "−3% of normal strain", "HSE06": -0.005, "r2SCAN": -0.005, "TASK": -0.021}, {"member": "none", "HSE06": -0.013, "r2SCAN": -0.012, "TASK": -0.019}, {"member": "+3% of normal strain", "HSE06": -0.029, "r2SCAN": -0.032, "TASK": -0.039}], "agreement": {"margin": 0.01, "all methods": {"on_each_member's_sign": {"agree": 2, "disagree": 0, "too_close_to_tell": 1}, "on_each_pair's_order": {"agree": 2, "disagree": 0, "too_close_to_tell": 1}}, "r2SCAN against HSE06": {"on_each_member's_sign": {"agree": 2, "disagree": 0, "too_close_to_tell": 1}, "on_each_pair's_order": {"agree": 2, "disagree": 0, "too_close_to_tell": 1}, "mean_difference": -0.000667, "mean_absolute_difference_as_percent_of_the_mean_size": 8.5, "mean_absolute_difference_in_changes_between_members_as_percent_of_their_mean_size": 16.7}, "TASK against HSE06": {"on_each_member's_sign": {"agree": 2, "disagree": 0, "too_close_to_tell": 1}, "on_each_pair's_order": {"agree": 2, "disagree": 0, "too_close_to_tell": 1}, "mean_difference": -0.0107, "mean_absolute_difference_as_percent_of_the_mean_size": 68.1, "mean_absolute_difference_in_changes_between_members_as_percent_of_their_mean_size": 41.7}}}]}